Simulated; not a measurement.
{"step": "TiI2* → TiI* + I*", "face": "γ-TiAl(110)", "about": "Part of a network of reactions for the thermal atomic layer deposition of TiAl on itself. The slab was cut from the crystal at rev-vdW-DF2's lattice (a = 2.808, c = 4.064 Å), and is 8.4 Å thick, with its lowest 57% of atoms held and Al outermost. Its indices are those of the usual four-atom cell, whose a is √2 times that one. In rev-vdW-DF2 it had the lowest surface energy, by only 1 to 3%, of 8 endings of 5 low-index faces that aren't polar, each in its smallest cell, at chemical potentials midway between those of the film's equilibria with its two neighbouring solids. In rev-vdW-DF2's tests of this slab with Cl, CO and an adatom, a finer k-mesh than the energies' moved an energy of adsorption by up to 0.02 eV (1.3%), a wider cell (where the site was the same) by 0.02 eV (1.4%), and more held layers by 0.09 eV (6.0%), where the percentages are of those energies' mean size. The film is taken to be this form of the crystal, though it may grow in another, or be amorphous. The clean slab has no moment in rev-vdW-DF2, but r²SCAN+rVV10 has a magnetic state that is 5 meV an atom lower, which isn't used.", "method": "Plane-wave PAW DFT in our DFT code. rev-vdW-DF2 made the structures and vibrations, from starts that learned potentials proposed, and r²SCAN+rVV10, optB88-vdW and RPBE are single points on those structures. optB88-vdW is close kin to rev-vdW-DF2, so their agreement shows little, and RPBE has no dispersion, so it binds large fragments too weakly. A star marks what is adsorbed. Each fragment is alone in its cell on a clean face, where a film that grows is crowded and rough. Energies are electronic, with no zero-point energy unless they say so. The slab is Al48Ti36, with its lowest 48 atoms held, in a cell of 1.37 nm² by 25 Å, with a dipole correction. Its k-mesh is 2×2 shifted for structures and 3×3 for energies, which are extrapolated from a Gaussian smearing of 0.2 eV. Each energy had a search for lower electronic states. rev-vdW-DF2's also tested for a magnet, and the other methods have spin only where it found one. Wavenumbers are with the slab held still, so by the reduced mass the stretch of a bond to one of its atoms is too low, by up to about half where that atom is much the lighter. Reactants and products are each at their lowest found, and apart, from runs that aren't among those timed here. Atoms count as bonded within 1.22 times the sum of their covalent radii plus 0.1 Å, and hollows of different stacking aren't told apart.", "search": "The learned potential PET-MAD began 18 scans and 40 guesses with the bonds half made, and refined the lowest, which it also tried at 24 other places. Another learned potential climbed from 32 copies of the lowest tops. DFT tried 4 of the lowest paths, and a lower one may exist. Moves between sites and conformers are taken to be faster than the step. One calculator jumped between all these structures, which is the likely cause of any warning on its trajectory's energy.", "known_errors": ["Against 15 barriers of small molecules on Ru, Rh, Ir and NiAl, derived from measurements (three are those of functionals that match molecular beams, one of them RPBE), the mean absolute error was 0.41 eV (46% of the mean size) in rev-vdW-DF2, 0.50 (55%) in r²SCAN+rVV10, 0.35 (39%) in optB88-vdW and 0.16 (18%) in RPBE. On average rev-vdW-DF2 put the 7 from the gas 0.56 eV (77%) too low, the 5 splittings on the surface 0.29 eV (31%) too low and the 3 recombinations 0.28 eV (22%) too high. In rev-vdW-DF2, 29 differences between them of over 0.2 eV (0.87 on average) were 58% off, and 86% had the right sign. So rev-vdW-DF2 missed our pass mark (0.2 eV and 25%, with differences under 50% off and 85% right in sign). RPBE met it. Trends between faces are barely tested. No measured case had a halogen, a precursor or a large ligand, or was on Mo or a silicide.", "In all 26 whole reactions that were checked against tabulated enthalpies (of metal halides, carbonyls and RuO₄), all four methods put the way from the gaseous precursor to the film too far uphill, by a mean 1.6 to 1.9 eV a molecule (47% to 57% of the mean size). Their spread doesn't show this error, and how it's shared among the steps is unknown.", "A random 162 steps were searched again on PET-MAD alone, about three times as hard and from another seed. In rev-vdW-DF2 its top was over 0.1 eV lower (about 14% of a typical barrier) in 24, and that much higher in 11. Only 10 of the lower ones were converged saddles that lead to the products, and those were at most 0.5 eV lower.", "As a test of the program alone, VASP made r²SCAN+rVV10 single points on the same structures for 1099 steps of smaller fragments without spin. Its barriers differed from our DFT code's by a mean 0.004 eV (0.6% of their mean size), and by at most 0.03."], "outcome": "The top is a saddle that was converged on DFT's forces, with a negative curvature along its mode. DFT relaxations from its two sides gave the structures before and after it. Those could stop at 0.05 eV/Å, so either may be a shelf and no true minimum.", "top_above_the_reactants_eV": {"rev-vdW-DF2": 0.72, "r²SCAN+rVV10": 0.85, "optB88-vdW": 0.74, "RPBE": 0.86, "range": "0.14 eV, 18% of their mean size (0.13 eV without RPBE)"}, "reaction_energy_eV": {"rev-vdW-DF2": 0.63, "r²SCAN+rVV10": 0.74, "optB88-vdW": 0.62, "RPBE": 0.57, "range": "0.17 eV, 27% of their mean size (0.12 eV without RPBE)", "signs": "agree"}, "rates": {"about": "By transition-state theory, at kT/h over the highest in free energy of the top and the two sides, with no tunnelling, diffusion or count of equivalent paths. Where two fragments meet, a constant is per site, and is to be multiplied by both coverages. The adsorbate's atoms vibrate harmonically on a rigid slab, with imaginary modes and those under 50 cm⁻¹ raised to that, which understates the entropy of what is loosely bound.", "°C": [200, 300, 400], "forward": {"rev-vdW-DF2_zero_point_change_to_the_top_eV": -0.01, "rev-vdW-DF2_prefactor_over_the_top_at_300_°C_per_s": "2.6e+12", "log10_rate_constant_per_s": {"rev-vdW-DF2": [4.9, 6.2, 7.1], "r²SCAN+rVV10": [3.5, 5.0, 6.1], "optB88-vdW": [4.6, 6.0, 6.9], "RPBE": [3.4, 5.0, 6.1], "range": [1.5, 1.2, 1.0], "range_without_RPBE": [1.4, 1.2, 1.0]}}, "backward": {"rev-vdW-DF2_zero_point_change_to_the_top_eV": -0.01, "rev-vdW-DF2_prefactor_over_the_top_at_300_°C_per_s": "2.2e+12", "log10_rate_constant_per_s": {"rev-vdW-DF2": [11.4, 11.6, 11.7], "r²SCAN+rVV10": [11.2, 11.4, 11.6], "optB88-vdW": [11.1, 11.3, 11.5], "RPBE": [9.3, 9.8, 10.2], "range": [2.1, 1.8, 1.5], "range_without_RPBE": [0.3, 0.3, 0.2]}}}, "in_rev-vdW-DF2": {"apart": {"TiI2*": "Ti to 4 Al and 1 Ti; I to 1 Al (×2)", "TiI*": "Ti to 4 Al and 1 Ti; I to 1 Al", "I*": "I to 2 Al"}, "along_the_path": {"before": {"eV_against_the_top_on_the_structures_mesh": -0.72, "parting_Ti1–I3_Å": 2.71, "bonded": "Ti to 4 Al and 1 Ti; I to 1 Al (×2)"}, "top": {"eV_against_the_top_on_the_structures_mesh": 0.0, "parting_Ti1–I3_Å": 3.81, "bonded": "Ti to 4 Al and 1 Ti; I to 1 Al; I to 2 Al and 1 Ti"}, "after": {"eV_against_the_top_on_the_structures_mesh": -0.01, "parting_Ti1–I3_Å": 4.09, "bonded": "Ti to 4 Al and 1 Ti; I to 1 Al; I to 2 Al and 2 Ti"}}, "at_the_top": {"bonds_to_the_slab_Å": {"Ti1–Ti(s)": [2.51], "Ti1–Al(s)": [2.75, 2.77, 2.82, 2.83], "I2–Al(s)": [3.04], "I3–Al(s)": [2.86, 2.88], "I3–Ti(s)": [3.17]}, "own_bonds_Å": {"Ti1–I2": 2.7}, "bader_charge_e": -0.51, "bader_charges_e": {"Ti1": 0.77, "I2": -0.61, "I3": -0.67}, "work_function_eV": {"clean": 4.29, "with_it": 4.35}, "d_band_centre_of_the_bonded_atoms_when_clean_eV": 1.13, "moment_of_the_cell_μB": 0.73, "largest_move_of_a_slab_atom_Å": 0.24, "wavenumbers_cm-1": "11i 18 30 44 70 78 121 187 255", "structure_Å": "Ti1 0.00 0.00 1.13; I2 -1.43 -1.29 3.02; I3 -0.02 3.75 1.77; Ti(s) -0.10 -0.15 -1.38; Al(s) 2.08 -1.54 0.02; Al(s) -2.12 -1.56 0.07; Al(s) 2.22 1.17 0.01; Al(s) -2.21 1.22 -0.01; Ti(s) 0.00 2.58 -1.17; Al(s) 2.27 4.03 0.03; Al(s) -2.26 4.05 0.03"}}, "doubts": ["Some of these results are doubtful; see the notes after them."], "notes_on_the_results": {"doubts": ["TiI2* has a moment, but r²SCAN+rVV10 would make the whole slab a magnet. So that method ran without spin, and its energy includes rev-vdW-DF2's change with spin, of -0.02 eV.", "TiI2* has a moment in RPBE that differs from rev-vdW-DF2's by over 2 μB, so that energy may include the slab's own magnetism.", "TiI* has a moment, but r²SCAN+rVV10 would make the whole slab a magnet. So that method ran without spin, and its energy includes rev-vdW-DF2's change with spin, of -0.04 eV.", "The top has a moment, but r²SCAN+rVV10 would make the whole slab a magnet. So that method ran without spin, and its energy includes rev-vdW-DF2's change with spin, of -0.03 eV."]}, "run_times": ["a search for a fragment's poses with the learned potential PET-MAD (87 atoms): 486 s on 16 vCPUs (AMD EPYC).", "a search for a step's saddles with the learned potential PET-MAD (87 atoms): 477 s on 16 vCPUs (AMD EPYC).", "rev-vdW-DF2 search for a saddle and its ends in our DFT code, with the learned potential PET-MAD choosing the steps, 2 runs (87 atoms): 840 to 2,022 s each on 16 vCPUs (AMD EPYC).", "rev-vdW-DF2 relaxation of a slab in our DFT code (84 atoms): 24 s on 16 vCPUs (AMD EPYC).", "rev-vdW-DF2 single point on a slab in our DFT code, with a search for lower electronic states, 4 runs (84 to 87 atoms): 22 to 327 s each on 16 vCPUs (AMD EPYC, Intel Xeon).", "r²SCAN+rVV10 single point on a slab in our DFT code, with a search for lower electronic states, 2 runs (84 to 87 atoms): 85 to 437 s each on 16 vCPUs (AMD EPYC, Intel Xeon).", "optB88-vdW single point on a slab in our DFT code, with a search for lower electronic states, 2 runs (84 to 87 atoms): 35 to 254 s each on 16 vCPUs (AMD EPYC).", "RPBE single point on a slab in our DFT code, with a search for lower electronic states, 2 runs (84 to 87 atoms): 26 to 313 s each on 16 vCPUs (AMD EPYC).", "searches for saddles and their ends with a learned potential, and not DFT (87 atoms): 33 s on one shared H100.", "rev-vdW-DF2 force constants of an adsorbate by finite differences in our DFT code (87 atoms): 335 s on 16 vCPUs (AMD EPYC)."]}